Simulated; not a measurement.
{"formula": "Pd8PtBi2", "space_group": "Immm", "property": "optical response and colour of a metal", "method": {"name": "r²SCAN", "program": "dft", "known_error": "In our tests on 21 metals, its reflectance near 633 nm missed the measured one by 4 percentage points in the median, but by 19 to 28 in copper, TiN and AuAl₂, and in an earlier test by 38 in VN."}, "notes": ["The spectrum is that of independent particles, without local fields or spin–orbit coupling. The free electrons' damping isn't calculated, but taken as 0.1 eV. The transitions between bands are smeared by 0.1 eV, and their lifetimes, which would smooth peaks and dips, are left out.", "A reflectance is a flat surface's at normal incidence, and the colour is that of its mirror reflection in daylight. They and ε are means over polarisations. The film is free-standing and has that mean ε, and the sunlight is AM1.5G. The sphere is far smaller than the wavelength, and a value for a range is a mean over photon energy.", "The lowest plasmon is taken as the first energy at which ε₁ rises through zero with an ε₂ under 2, or under 5 if that zero is sharp."], "structure": {"cell": {"a": 4.082, "b": 7.952, "c": 11.7}, "sites": [["Pd", "4g", 0, 0.2464, 0], ["Pd", "4i", 0, 0, 0.1654], ["Pd", "8l", 0, 0.2483, 0.3396], ["Pt", "2b", 0, 0.5, 0.5], ["Bi", "4j", 0.5, 0, 0.3378]], "relaxed_in": "r²SCAN", "starting_structure": "a calculated one from the Alexandria database"}, "values": {"unscreened_plasma_energy_of_free_electrons_eV": 3.59, "least_unscreened_plasma_energy_over_polarisations_eV": 3.31, "polarisation_of_plasmon_and_onset": "along a", "lowest_plasmon_eV": null, "interband_onset_eV": null, "reflectance_percent": {"450 nm": 61, "550 nm": 63, "633 nm": 66, "650 nm": 67}, "permittivity_at_633_nm": {"ε1": -11, "ε2": 21}, "interband_ε2": {"0.5 eV": 111, "0.75 eV": 77, "1 eV": 56, "1.25 eV": 41, "1.5 eV": 33, "2 eV": 20, "3 eV": 11, "5 eV": 6.4}, "plasmonic_quality_−ε1/ε2_at_633_nm": 0.54, "colour_CIELAB": {"L*": 84, "a*": 1, "b*": 3, "C*": 3}, "sunlight_absorbed_by_an_opaque_piece_percent": 32, "daylight_through_a_10_nm_film_percent": 22, "width_of_hyperbolic_range_eV": 0.0, "absorption_of_a_small_sphere_in_water_um2_per_um3": {"400 to 700 nm": 17, "700 to 1350 nm": 3.6}, "mean_interband_ε2_from_800_to_2500_nm": 59}, "ground_state": {"method": "r²SCAN", "program": "dft", "energy_above_hull_meV_per_atom": 21, "magnetic_order": "none"}, "notes_on_the_results": {"notes": ["The free electrons' plasma energy is 3.59 eV (3.9 along a, 3.5 along b and 3.3 along c). The plasmon is given for light polarised along a, where the crystal conducts best. That polarisation's ε₁ first rises through zero at 7.21 eV, but with an ε₂ of 3.4 that is too damped to count as a plasmon. With such a loss a zero counts only if its width is under a fifth of its energy, and this one's width is more than that energy. That polarisation has no plasmon up to 24 eV.", "For light polarised along a, the ε₂ of the transitions between bands is already over 1 at 0.3 eV, the lowest energy that is looked at, so no onset is given.", "At 633 nm, depending on the polarisation, it reflects 65% along a, 69% along b and 64% along c, a contrast of 5 points.", "The absorption of a small sphere of it in water has no strong, clear peak between 0.5 and 5 eV, but rises to 70 μm² per μm³ by 5 eV. The sphere's plasmon needs ε₁ near −3.5 and a small ε₂.", "From 7.22 eV to 7.63 eV, ε₁ is negative for one polarisation and positive for another, and that is the widest of several such stretches. But to count as hyperbolic it has to be larger in size than ε₂ in both, and no such range is 0.05 eV wide. Within that stretch it comes nearest at 7.44 eV, where ε is 0.11 + 3.4i along a, −0.64 + 3.2i along b and −0.02 + 3.3i along c."]}, "run_times": {"this_property": ["r²SCAN single point with independent-particle optics (11 atoms, 324 k-points, 162-point k-mesh for the optics, 199 bands, k·p interpolation between the k-points): 3.2 min on 4 vCPUs (AMD EPYC)."]}}